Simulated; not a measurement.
{"material": "amorphous SiO₂/largely crystalline HfO₂ with an oxide layer of Ho", "family": "dipole layers between amorphous silica and largely crystalline hafnia", "design": {"dopant": "Ho", "codopant": null, "share": 50}, "added_cations_1e14_per_cm2": {"Ho": 7.26}, "method": "Learned potentials made this structure. NEP89 quenched the two films, and PET-MAD relaxed them, and then, with every mass set to 25 u, melted the middle of the stack at 5000 K, held it at 3200 K for 4.5 ps, cooled it to 1400 K in 9 ps and then to 100 K, and relaxed it. r²SCAN in our DFT code at 500 eV (PAW, Γ point, dipole correction) then relaxed it for up to 12 steps, towards 0.12 eV/Å. Atoms tagged 0 stayed where the potentials put them, and those tagged 2 moved as one body. The undoped stacks' and crystalline oxides' values were calculated beforehand in our DFT code, with the same PAW files. A threshold shift is the vacuum step of a blank, which is the same stack with a layer of HfO₂, less this stack's. The learned potential is poor for open 4f shells, so it melted Y in place of Ho, and only the DFT relaxation tells the two apart. There Ho is trivalent, with its 4f electrons held in the core, so their levels are left out of the gap.", "check_against_measurements": "This method missed its check: for six elements, differences between mean shifts were 0.32 V off, where 0.25 was allowed and predicting no change gives 0.44. That supports a large change's direction, and not its size. The other quantities are unchecked. No measured shift was compared for Ho.", "limits": "There is no silicon channel, gate metal or fixed charge, and the layer was put at the interface by hand. The potentials have no explicit long-range electrostatics. PET-MAD's energies favour large dipoles more than r²SCAN's do, so it probably exaggerates differences between layers. The slab's free faces can set its gap. The melt's height is fixed by an assumed volume for each oxide, which the added thickness mostly repeats.", "note": "This is one small glass. Its step scatters from glass to glass by 0.6 to 1.2 V, depending on the layer, so only the mean of many is a prediction. A state's shares are as our DFT code divides it among the atoms, and another division would give other shares.", "caution": "Some of these results are doubtful; see the notes after them.", "zero_of_the_shifts": "The blank only adds HfO₂ to HfO₂, which should shift nothing, yet its vacuum step lies 0.26 ± 0.05 V from that of the stack with no layer, for an unknown cause. So the zero of these shifts is unsure by about that much, and those from the blank were mostly more negative than the measured ones.", "threshold_shift_of_all_cells_V": {"mean": -0.288, "standard_error": 0.065, "cells": 128, "mean_from_the_stack_with_no_layer": -0.023}, "r2SCAN": {"vacuum_step_hafnia_less_silica_eV": -2.212, "slab_gap_eV": 3.715, "highest_filled_state_shares": {"O": 0.95, "Si": 0.03, "Hf": 0.0, "Ho": 0.01}, "lowest_empty_state_shares": {"O": 0.39, "Si": 0.0, "Hf": 0.6, "Ho": 0.0}, "threshold_shift_V": 0.692, "largest_force_left_eV_per_angstrom": 0.155, "dopants": {"Ho": {"effective_coordination_number": 5.15, "oxygen_bond_angstrom": 2.238, "share_of_its_oxygens_on_Si": 0.37, "share_of_its_oxygens_on_Hf": 0.63}}, "Si_O_Si_bridges": 43, "oxygens_on_one_Si": 10, "O_O_bonds": 0}, "structure_from_the_learned_potentials": {"cell_angstrom": [10.5, 10.5, 29.0], "elements": "O Si O Si O O O Si O O Si Si O O Si Si O Si O Si O O O O O O Si O O Si Si O Si O O O O O O O O O Si O Si Si Si Si O O O O O O O O Si Si O O O O Si Si O O Si O O O O Si O O Hf O Hf O O O O O O O Hf Hf O Hf O O O O O O O O O O O Hf O Hf O O O Hf Hf O Hf O Hf O O O O Hf O O O O O Hf Hf Hf O Hf O Hf O O O O O Hf Hf O Hf Hf Hf O Hf O Hf O Ho Ho O O Ho Ho O Ho Ho O O O O Ho O O O O O Ho", "tags": "10011010111001110001011000111001110010000001100101111000100010110011111012112111111111122212211122222221211122212221212122211111222121122221112211111111111111111111", "positions_angstrom": [[0.05, 4.178, 12.368], [8.084, 5.656, 6.538], [2.458, 1.23, 7.735], [3.244, 3.201, 16.857], [4.162, 6.251, 9.887], [4.621, 7.228, 5.443], [2.382, 3.108, 9.847], [8.967, 0.831, 7.123], [3.98, 7.533, 12.136], [6.098, 8.53, 10.726], [2.835, 3.482, 11.403], [7.81, 8.662, 6.74], [7.625, 8.585, 8.373], [8.271, 6.583, 10.476], [3.173, 6.497, 11.155], [6.754, 9.394, 9.521], [8.011, 5.58, 8.167], [2.859, 3.557, 5.706], [8.404, 7.239, 6.212], [7.932, 6.368, 12.019], [5.014, 1.647, 7.181], [6.38, 6.551, 12.405], [4.709, 3.368, 16.208], [6.356, 9.006, 6.108], [0.539, 3.223, 7.903], [4.599, 8.04, 7.907], [5.056, 1.75, 11.205], [9.321, 4.283, 10.016], [8.778, 2.242, 11.6], [5.016, 5.669, 5.858], [3.93, 6.607, 8.333], [7.568, 0.138, 10.258], [1.23, 7.406, 9.144], [2.748, 5.078, 11.778], [9.648, 1.973, 6.174], [4.716, 5.544, 7.435], [0.834, 0.512, 10.729], [10.43, 6.488, 8.891], [6.643, 5.344, 5.774], [5.637, 10.237, 8.697], [2.336, 6.854, 8.091], [2.965, 3.714, 7.317], [6.07, 1.26, 8.328], [2.094, 2.624, 12.553], [5.561, 7.955, 12.156], [10.417, 3.417, 6.384], [4.815, 8.59, 6.378], [9.447, 9.045, 12.19], [9.85, 0.458, 8.417], [8.46, 10.296, 12.645], [6.403, 1.567, 12.19], [3.324, 3.89, 18.356], [1.814, 7.217, 10.658], [3.967, 4.629, 5.111], [7.546, 1.38, 7.681], [0.984, 8.976, 8.982], [7.812, 0.928, 11.661], [3.644, 0.997, 6.592], [3.87, 9.921, 6.162], [9.304, 4.615, 6.154], [4.446, 3.213, 11.58], [1.226, 3.705, 5.402], [9.069, 5.741, 9.354], [9.272, 3.795, 11.555], [8.76, 9.914, 6.335], [3.258, 1.998, 5.346], [0.058, 10.122, 9.658], [5.97, 8.85, 13.424], [5.713, 2.047, 9.708], [8.833, 7.567, 12.73], [5.08, 7.04, 15.763], [2.073, 2.758, 8.269], [3.314, 6.755, 17.829], [3.202, 9.164, 22.068], [1.306, 0.403, 16.441], [9.03, 2.898, 14.802], [1.45, 8.05, 22.353], [1.677, 7.925, 20.198], [5.298, 5.748, 19.412], [7.128, 7.098, 17.874], [9.589, 9.104, 10.585], [5.046, 2.547, 20.268], [6.876, 9.493, 19.247], [4.572, 8.064, 20.2], [3.19, 2.051, 19.611], [2.972, 9.434, 19.529], [9.459, 10.264, 19.095], [10.2, 0.136, 23.456], [8.449, 4.234, 23.882], [4.948, 4.234, 23.889], [1.47, 5.508, 19.45], [8.452, 1.428, 23.831], [1.452, 9.488, 23.88], [7.144, 4.806, 16.085], [6.952, 1.702, 17.957], [1.405, 2.78, 20.264], [10.199, 9.164, 22.067], [8.448, 9.486, 23.882], [4.949, 6.677, 23.832], [3.201, 5.384, 23.458], [10.197, 1.387, 21.871], [3.202, 0.133, 23.459], [1.447, 6.678, 23.825], [8.427, 2.168, 20.204], [1.446, 1.43, 23.828], [6.594, 1.058, 19.751], [10.28, 1.492, 19.615], [0.049, 1.769, 17.604], [6.7, 0.134, 23.458], [3.202, 3.914, 22.067], [8.448, 2.798, 22.356], [4.781, 9.581, 15.873], [6.696, 3.915, 22.069], [3.202, 1.387, 21.876], [4.95, 9.485, 23.885], [3.288, 8.19, 16.17], [6.694, 6.638, 21.876], [1.094, 1.375, 14.764], [6.697, 9.166, 22.066], [3.016, 1.624, 17.256], [10.199, 6.636, 21.872], [8.448, 8.049, 22.356], [6.698, 5.383, 23.46], [10.259, 6.576, 19.689], [8.358, 7.641, 15.647], [8.604, 9.002, 17.903], [8.516, 7.64, 20.204], [6.425, 8.489, 15.32], [1.452, 4.236, 23.882], [3.201, 6.637, 21.874], [4.953, 1.428, 23.834], [10.106, 7.516, 17.854], [8.451, 6.675, 23.826], [3.322, 6.211, 19.777], [8.638, 5.906, 16.781], [10.201, 3.912, 22.067], [4.95, 8.047, 22.357], [1.451, 2.798, 22.355], [10.201, 5.384, 23.455], [10.011, 9.887, 16.366], [6.527, 7.463, 19.725], [10.192, 5.46, 15.665], [4.949, 2.797, 22.359], [6.698, 1.389, 21.874], [0.096, 8.106, 14.991], [8.615, 1.358, 16.298], [2.035, 9.464, 15.134], [1.758, 0.434, 19.701], [1.962, 0.448, 12.558], [0.589, 3.478, 14.3], [6.708, 1.646, 15.156], [7.072, 3.466, 14.268], [5.362, 1.014, 16.627], [2.48, 9.355, 17.634], [3.967, 0.623, 11.54], [7.334, 9.899, 16.543], [4.465, 0.349, 19.227], [5.334, 5.39, 17.213], [0.302, 9.178, 13.044], [1.86, 6.933, 15.564], [9.426, 5.185, 18.536], [2.086, 3.882, 15.993], [8.097, 4.753, 12.376], [1.328, 5.556, 17.159]]}, "structure_after_r2SCAN": {"cell_angstrom": [10.5, 10.5, 29.0], "elements": "O Si O Si O O O Si O O Si Si O O Si Si O Si O Si O O O O O O Si O O Si Si O Si O O O O O O O O O Si O Si Si Si Si O O O O O O O O Si Si O O O O Si Si O O Si O O O O Si O O Hf O Hf O O O O O O O Hf Hf O Hf O O O O O O O O O O O Hf O Hf O O O Hf Hf O Hf O Hf O O O O Hf O O O O O Hf Hf Hf O Hf O Hf O O O O O Hf Hf O Hf Hf Hf O Hf O Hf O Ho Ho O O Ho Ho O Ho Ho O O O O Ho O O O O O Ho", "tags": "10011010111001110001011000111001110010000001100101111000100010110011111012112111111111122212211122222221211122212221212122211111222121122221112211111111111111111111", "positions_angstrom": [[0.166, 4.201, 12.148], [8.084, 5.656, 6.538], [2.458, 1.23, 7.735], [3.686, 3.078, 16.103], [4.167, 6.238, 9.882], [4.621, 7.228, 5.443], [2.414, 3.122, 9.828], [8.967, 0.831, 7.123], [4.017, 7.501, 12.145], [6.091, 8.471, 10.671], [2.892, 3.478, 11.369], [7.81, 8.662, 6.74], [7.625, 8.585, 8.373], [8.291, 6.582, 10.433], [3.19, 6.48, 11.155], [6.748, 9.383, 9.509], [8.011, 5.58, 8.167], [2.859, 3.557, 5.706], [8.404, 7.239, 6.212], [7.979, 6.353, 11.967], [5.014, 1.647, 7.181], [6.439, 6.535, 12.379], [5.154, 3.251, 15.469], [6.356, 9.006, 6.108], [0.539, 3.223, 7.903], [4.599, 8.04, 7.907], [5.118, 1.784, 11.151], [9.297, 4.248, 9.922], [8.84, 2.232, 11.524], [5.016, 5.669, 5.858], [3.93, 6.607, 8.333], [7.544, 0.113, 10.282], [1.234, 7.406, 9.145], [2.788, 5.062, 11.793], [9.648, 1.973, 6.174], [4.716, 5.544, 7.435], [0.864, 0.525, 10.682], [10.43, 6.488, 8.891], [6.643, 5.344, 5.774], [5.637, 10.237, 8.697], [2.336, 6.854, 8.091], [2.965, 3.714, 7.317], [6.07, 1.26, 8.328], [2.192, 2.551, 12.485], [5.599, 7.926, 12.117], [10.417, 3.417, 6.384], [4.815, 8.59, 6.378], [9.501, 9.067, 12.105], [9.85, 0.458, 8.417], [8.567, 10.333, 12.636], [6.467, 1.638, 12.134], [3.79, 3.806, 17.599], [1.825, 7.2, 10.661], [3.967, 4.629, 5.111], [7.546, 1.38, 7.681], [0.984, 8.976, 8.982], [7.86, 0.938, 11.639], [3.644, 0.997, 6.592], [3.87, 9.921, 6.162], [9.304, 4.615, 6.154], [4.503, 3.237, 11.541], [1.226, 3.705, 5.402], [9.08, 5.73, 9.324], [9.327, 3.784, 11.459], [8.76, 9.914, 6.335], [3.258, 1.998, 5.346], [0.079, 10.141, 9.626], [6.029, 8.855, 13.358], [5.766, 2.098, 9.671], [8.871, 7.597, 12.626], [5.342, 6.816, 15.208], [2.073, 2.758, 8.269], [3.677, 6.747, 17.257], [3.626, 9.238, 21.48], [1.666, 0.295, 15.967], [9.137, 2.918, 14.443], [1.874, 8.124, 21.766], [2.196, 7.979, 19.624], [5.577, 5.791, 18.943], [7.36, 7.043, 17.293], [9.573, 9.136, 10.513], [5.472, 2.613, 19.675], [7.308, 9.525, 18.727], [4.993, 8.174, 19.607], [3.636, 2.112, 19.005], [3.41, 9.489, 18.868], [9.98, 10.244, 18.686], [10.625, 0.211, 22.869], [8.874, 4.309, 23.295], [5.372, 4.308, 23.302], [1.839, 5.494, 18.85], [8.876, 1.503, 23.244], [1.877, 9.563, 23.292], [7.397, 4.666, 15.78], [7.437, 1.602, 17.371], [1.843, 2.834, 19.664], [10.624, 9.239, 21.479], [8.873, 9.561, 23.295], [5.374, 6.751, 23.245], [3.626, 5.458, 22.871], [10.622, 1.461, 21.284], [3.626, 0.208, 22.871], [1.871, 6.753, 23.238], [8.847, 2.21, 19.628], [1.87, 1.504, 23.241], [7.047, 1.093, 19.174], [10.696, 1.546, 19.035], [0.419, 1.704, 17.04], [7.125, 0.209, 22.871], [3.627, 3.989, 21.48], [8.873, 2.873, 21.769], [5.34, 9.235, 16.036], [7.12, 3.99, 21.481], [3.626, 1.462, 21.289], [5.375, 9.56, 23.298], [3.675, 8.152, 15.545], [7.119, 6.712, 21.289], [0.9, 1.184, 14.384], [7.122, 9.24, 21.479], [3.43, 1.519, 16.51], [10.624, 6.711, 21.284], [8.873, 8.124, 21.768], [7.123, 5.458, 22.873], [10.534, 6.344, 19.176], [8.705, 7.282, 15.198], [9.115, 8.948, 17.573], [8.917, 7.69, 19.575], [6.838, 8.218, 15.102], [1.877, 4.311, 23.294], [3.626, 6.712, 21.287], [5.378, 1.502, 23.247], [10.436, 7.242, 17.371], [8.876, 6.75, 23.239], [3.631, 6.351, 19.229], [8.945, 5.652, 16.433], [10.626, 3.987, 21.48], [5.374, 8.122, 21.77], [1.876, 2.873, 21.767], [10.625, 5.459, 22.868], [10.504, 9.592, 16.009], [6.88, 7.474, 19.149], [10.569, 5.227, 15.389], [5.374, 2.872, 21.771], [7.123, 1.464, 21.287], [0.246, 7.838, 14.635], [9.073, 1.104, 15.535], [2.7, 9.676, 14.518], [2.218, 0.497, 19.058], [2.087, 0.36, 12.442], [0.7, 3.382, 14.012], [7.063, 1.338, 14.678], [7.088, 3.308, 14.038], [5.797, 0.803, 16.206], [2.77, 9.256, 17.044], [4.069, 0.62, 11.436], [7.908, 9.694, 16.085], [4.899, 0.434, 18.577], [5.6, 5.32, 16.763], [0.397, 9.127, 12.896], [2.143, 6.947, 15.046], [9.442, 5.017, 18.327], [2.503, 3.818, 15.335], [8.183, 4.746, 12.315], [1.859, 5.484, 16.586]]}, "notes_on_the_results": {"known_limit": "Where our DFT code holds a lanthanide's 4f shell in the core, it uses pslibrary's PAW files with an added f projector. That projector was set by agreement with VASP, so a repeat in VASP isn't wholly independent. "}, "run_times": ["melt and quench of 2 cells with the learned potential PET-MAD, 64 runs (164 atoms): 2,412 to 5,199 s each on 4 vCPUs (AMD EPYC, Intel Xeon).", "r²SCAN relaxation in our DFT code, 128 runs (164 atoms): 117 to 1,041 s each on 16 vCPUs (AMD EPYC, Intel Xeon).", "HSE06 single point in our DFT code, 4 runs (164 atoms): 493 to 879 s each on 16 vCPUs (AMD EPYC, Intel Xeon)."]}